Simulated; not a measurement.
{"material": "amorphous Ho₀.₇Ge₀.₃O₁.₆₅ on 4H-SiC", "family": "amorphous insulators on GaN and silicon carbide", "design": {"channel": "4H-SiC", "host": "Ho", "guest": "Ge", "share": 0.3, "nitrogen": 0}, "what": "one periodic stack of amorphous Ho₀.₇Ge₀.₃O₁.₆₅ and 4H-SiC(0001), with two interfaces", "formula": "Ho26C120Ge11H24O73Si120", "method": "Quenched from the melt with the learned potential PET-MAD, and partly relaxed in r²SCAN (our DFT code) with the channel's inner planes held. The barriers use this stack's line-up, HSE06 edges for the channel, and dielectric-dependent PBE0 edges for the vibrating glass. The channel is two mirrored halves, whose backs are capped with hydrogen and face each other across a gap.", "check_against_measurements": {"summary": "Barriers for holes were compared with 18 photoemission values from three groups, mostly of simple oxides on GaN. A change of insulator within one group's values was 0.63 eV off, against 1.03 eV for predicting no change, but among the metal oxides alone it was hardly better than predicting no change. Barriers for electrons failed the same check (1.6 eV off, no better than no change), and oxynitrides, the interface's own dipole and the other properties are unchecked.", "properties": {"barrier for holes": {"bar": "missed, with an error in a change of 0.63 eV, where 0.5 was allowed and predicting no change gives 1.03", "least_change_taken_as_resolved": "0.65 eV"}}, "failed": {"barrier for electrons": "an error in a change of 1.63 eV, against a bar of 0.50 and 1.60 for predicting no change"}}, "known_limit": "Against 12 measured cases on GaN and SiC, ten of this method's conduction edges were within about 0.8 eV, as often high as low. MgO's was about 3 eV too low, and that of an oxide of Al and Ti 1.5 eV too high. So a change in the barrier for electrons between insulators was no better than predicting none. Where our DFT code holds a lanthanide's 4f shell in the core, it uses pslibrary's PAW files with an added f projector. That projector was set by agreement with VASP, so a repeat in VASP isn't wholly independent.", "caveats": ["The learned potential treated Ho as Y. DFT has Ho with its 4f shell in the core, so the edges leave out any 4f levels.", "By our own rule, a cell is partly crystallised if its cations' strongest Bragg peak is over half a perfect crystal's. Glassy ones have 0.15 to 0.4 of it, and some lie between.", "The hybrid's gaps of these glasses can miss those of real films by about 2 eV either way. Silica's is 9.9 eV against a measured 8.9 (Afanas'ev and Stesmans, 2000), and MgO's barriers on GaN are 2.3 eV for holes and 0.1 for electrons, against a measured 1.2 and 2.8 (Supardan and colleagues, 2019)."], "quench_ps": 13.8, "partly_crystallised": false, "strongest_bragg_peak_of_the_cations": 0.357, "barriers_ev": {"electrons": null, "holes": null}, "r2scan_gap_at_one_k_point_ev": 0.034, "largest_force_left_ev_angstrom": 0.446, "structure_from_learned_potential": {"lattice_angstrom": [[9.228, 5.328, 0.0], [-9.228, 5.328, 0.0], [0.0, 0.0, 46.342]], "sites_fractional": [["Si", 0.0026, 0.4992, 0.5906], ["Si", 0.1636, 0.8328, 0.5909], ["Si", 0.9982, 0.9992, 0.5915], ["Si", 0.1648, 0.3349, 0.5913], ["Si", 0.3328, 0.6679, 0.593], ["Si", 0.3281, 0.1651, 0.591], ["Si", 0.501, 0.498, 0.5914], ["Si", 0.6644, 0.8316, 0.5924], ["Si", 0.4984, 0.0015, 0.5932], ["Si", 0.6685, 0.3333, 0.5916], ["Si", 0.8336, 0.6617, 0.5924], ["Si", 0.833, 0.1676, 0.5936], ["C", 0.1684, 0.668, 0.5775], ["C", 0.3321, 0.0002, 0.5777], ["C", 0.1637, 0.1662, 0.5771], ["C", 0.3349, 0.5019, 0.5782], ["C", 0.499, 0.8342, 0.5784], ["C", 0.4994, 0.3312, 0.5777], ["C", 0.6673, 0.6656, 0.5782], ["C", 0.8312, 0.9995, 0.5785], ["C", 0.666, 0.1658, 0.5785], ["C", 0.8335, 0.4982, 0.5771], ["C", 0.9968, 0.8317, 0.5775], ["C", 0.9978, 0.3307, 0.5771], ["Si", 0.1674, 0.667, 0.5373], ["Si", 0.3334, 0.0001, 0.5374], ["Si", 0.1659, 0.1664, 0.5371], ["Si", 0.3337, 0.5008, 0.5376], ["Si", 0.4997, 0.8336, 0.5379], ["Si", 0.4999, 0.3329, 0.5373], ["Si", 0.667, 0.6667, 0.5376], ["Si", 0.8328, 0.0002, 0.5378], ["Si", 0.6667, 0.1663, 0.5378], ["Si", 0.8332, 0.4997, 0.5372], ["Si", 0.9991, 0.8329, 0.5373], ["Si", 0.999, 0.3322, 0.5372], ["C", 0.1667, 0.5, 0.5236], ["C", 0.3333, 0.8333, 0.5236], ["C", 0.1667, 1.0, 0.5236], ["C", 0.3333, 0.3333, 0.5236], ["C", 0.5, 0.6667, 0.5236], ["C", 0.5, 0.1667, 0.5236], ["C", 0.6667, 0.5, 0.5236], ["C", 0.8333, 0.8333, 0.5236], ["C", 0.6667, 1.0, 0.5236], ["C", 0.8333, 0.3333, 0.5236], ["C", 0.0, 0.6667, 0.5236], ["C", 0.0, 0.1667, 0.5236], ["Si", 0.1667, 0.5, 0.4827], ["Si", 0.3333, 0.8333, 0.4827], ["Si", 0.1667, 1.0, 0.4827], ["Si", 0.3333, 0.3333, 0.4827], ["Si", 0.5, 0.6667, 0.4827], ["Si", 0.5, 0.1667, 0.4827], ["Si", 0.6667, 0.5, 0.4827], ["Si", 0.8333, 0.8333, 0.4827], ["Si", 0.6667, 1.0, 0.4827], ["Si", 0.8333, 0.3333, 0.4827], ["Si", 0.0, 0.6667, 0.4827], ["Si", 0.0, 0.1667, 0.4827], ["C", 0.1667, 0.6667, 0.4691], ["C", 0.3333, 0.0, 0.4691], ["C", 0.1667, 0.1667, 0.4691], ["C", 0.3333, 0.5, 0.4691], ["C", 0.5, 0.8333, 0.4691], ["C", 0.5, 0.3333, 0.4691], ["C", 0.6667, 0.6667, 0.4691], ["C", 0.8333, 0.0, 0.4691], ["C", 0.6667, 0.1667, 0.4691], ["C", 0.8333, 0.5, 0.4691], ["C", 0.0, 0.8333, 0.4691], ["C", 0.0, 0.3333, 0.4691], ["Si", 0.1667, 0.6667, 0.4283], ["Si", 0.3333, 0.0, 0.4283], ["Si", 0.1667, 0.1667, 0.4283], ["Si", 0.3333, 0.5, 0.4283], ["Si", 0.5, 0.8333, 0.4283], ["Si", 0.5, 0.3333, 0.4283], ["Si", 0.6667, 0.6667, 0.4283], ["Si", 0.8333, 0.0, 0.4283], ["Si", 0.6667, 0.1667, 0.4283], ["Si", 0.8333, 0.5, 0.4283], ["Si", 0.0, 0.8333, 0.4283], ["Si", 0.0, 0.3333, 0.4283], ["C", 1.0, 0.5, 0.4149], ["C", 0.1667, 0.8333, 0.4149], ["C", 0.0, 0.0, 0.4149], ["C", 0.1667, 0.3333, 0.4149], ["C", 0.3333, 0.6667, 0.4149], ["C", 0.3333, 0.1667, 0.4149], ["C", 0.5, 0.5, 0.4149], ["C", 0.6667, 0.8333, 0.4149], ["C", 0.5, 1.0, 0.4149], ["C", 0.6667, 0.3333, 0.4149], ["C", 0.8333, 0.6667, 0.4149], ["C", 0.8333, 0.1667, 0.4149], ["Si", 1.0, 0.5, 0.374], ["Si", 0.1667, 0.8333, 0.374], ["Si", 0.0, 0.0, 0.374], ["Si", 0.1667, 0.3333, 0.374], ["Si", 0.3333, 0.6667, 0.374], ["Si", 0.3333, 0.1667, 0.374], ["Si", 0.5, 0.5, 0.374], ["Si", 0.6667, 0.8333, 0.374], ["Si", 0.5, 1.0, 0.374], ["Si", 0.6667, 0.3333, 0.374], ["Si", 0.8333, 0.6667, 0.374], ["Si", 0.8333, 0.1667, 0.374], ["C", 0.1667, 0.6667, 0.3604], ["C", 0.3333, 0.0, 0.3604], ["C", 0.1667, 0.1667, 0.3604], ["C", 0.3333, 0.5, 0.3604], ["C", 0.5, 0.8333, 0.3604], ["C", 0.5, 0.3333, 0.3604], ["C", 0.6667, 0.6667, 0.3604], ["C", 0.8333, 0.0, 0.3604], ["C", 0.6667, 0.1667, 0.3604], ["C", 0.8333, 0.5, 0.3604], ["C", 0.0, 0.8333, 0.3604], ["C", 0.0, 0.3333, 0.3604], ["H", 0.1667, 0.6667, 0.3373], ["H", 0.3333, 0.0, 0.3373], ["H", 0.1667, 0.1667, 0.3373], ["H", 0.3333, 0.5, 0.3373], ["H", 0.5, 0.8333, 0.3373], ["H", 0.5, 0.3333, 0.3373], ["H", 0.6667, 0.6667, 0.3373], ["H", 0.8333, 0.0, 0.3373], ["H", 0.6667, 0.1667, 0.3373], ["H", 0.8333, 0.5, 0.3373], ["H", 0.0, 0.8333, 0.3373], ["H", 0.0, 0.3333, 0.3373], ["Si", 0.9986, 0.4969, 0.9995], ["Si", 0.168, 0.839, 0.0008], ["Si", 0.0059, 0.0058, 0.9988], ["Si", 0.1702, 0.3367, 0.9988], ["Si", 0.3282, 0.6685, 0.9985], ["Si", 0.3403, 0.1689, 0.999], ["Si", 0.5037, 0.5043, 0.9994], ["Si", 0.6691, 0.8356, 0.9982], ["Si", 0.5, 0.0044, 0.9979], ["Si", 0.6714, 0.3387, 0.9999], ["Si", 0.839, 0.6726, 0.9981], ["Si", 0.8355, 0.1661, 0.9985], ["C", 0.1643, 0.6671, 0.0138], ["C", 0.3369, 0.0034, 0.0142], ["C", 0.1729, 0.1706, 0.0131], ["C", 0.336, 0.5048, 0.0132], ["C", 0.5005, 0.8359, 0.012], ["C", 0.5031, 0.3373, 0.0136], ["C", 0.6703, 0.6703, 0.0132], ["C", 0.8349, 0.0006, 0.0132], ["C", 0.6685, 0.1686, 0.0131], ["C", 0.8365, 0.5048, 0.0138], ["C", 0.001, 0.8377, 0.0141], ["C", 0.0014, 0.3328, 0.0136], ["Si", 0.1661, 0.6663, 0.0539], ["Si", 0.3343, 0.0009, 0.0541], ["Si", 0.1679, 0.1672, 0.0535], ["Si", 0.3338, 0.501, 0.0536], ["Si", 0.5002, 0.834, 0.0531], ["Si", 0.5003, 0.3339, 0.0539], ["Si", 0.6677, 0.6675, 0.0536], ["Si", 0.8334, 0.9998, 0.0535], ["Si", 0.6669, 0.1667, 0.0535], ["Si", 0.8341, 0.5013, 0.0539], ["Si", 0.9996, 0.8339, 0.0539], ["Si", 0.0001, 0.333, 0.0538], ["C", 0.1667, 0.5, 0.0678], ["C", 0.3333, 0.8333, 0.0678], ["C", 0.1667, 1.0, 0.0678], ["C", 0.3333, 0.3333, 0.0678], ["C", 0.5, 0.6667, 0.0678], ["C", 0.5, 0.1667, 0.0678], ["C", 0.6667, 0.5, 0.0678], ["C", 0.8333, 0.8333, 0.0678], ["C", 0.6667, 1.0, 0.0678], ["C", 0.8333, 0.3333, 0.0678], ["C", 0.0, 0.6667, 0.0678], ["C", 0.0, 0.1667, 0.0678], ["Si", 0.1667, 0.5, 0.1087], ["Si", 0.3333, 0.8333, 0.1087], ["Si", 0.1667, 1.0, 0.1087], ["Si", 0.3333, 0.3333, 0.1087], ["Si", 0.5, 0.6667, 0.1087], ["Si", 0.5, 0.1667, 0.1087], ["Si", 0.6667, 0.5, 0.1087], ["Si", 0.8333, 0.8333, 0.1087], ["Si", 0.6667, 1.0, 0.1087], ["Si", 0.8333, 0.3333, 0.1087], ["Si", 0.0, 0.6667, 0.1087], ["Si", 0.0, 0.1667, 0.1087], ["C", 0.1667, 0.6667, 0.1223], ["C", 0.3333, 0.0, 0.1223], ["C", 0.1667, 0.1667, 0.1223], ["C", 0.3333, 0.5, 0.1223], ["C", 0.5, 0.8333, 0.1223], ["C", 0.5, 0.3333, 0.1223], ["C", 0.6667, 0.6667, 0.1223], ["C", 0.8333, 0.0, 0.1223], ["C", 0.6667, 0.1667, 0.1223], ["C", 0.8333, 0.5, 0.1223], ["C", 0.0, 0.8333, 0.1223], ["C", 0.0, 0.3333, 0.1223], ["Si", 0.1667, 0.6667, 0.163], ["Si", 0.3333, 0.0, 0.163], ["Si", 0.1667, 0.1667, 0.163], ["Si", 0.3333, 0.5, 0.163], ["Si", 0.5, 0.8333, 0.163], ["Si", 0.5, 0.3333, 0.163], ["Si", 0.6667, 0.6667, 0.163], ["Si", 0.8333, 0.0, 0.163], ["Si", 0.6667, 0.1667, 0.163], ["Si", 0.8333, 0.5, 0.163], ["Si", 0.0, 0.8333, 0.163], ["Si", 0.0, 0.3333, 0.163], ["C", 1.0, 0.5, 0.1765], ["C", 0.1667, 0.8333, 0.1765], ["C", 0.0, 0.0, 0.1765], ["C", 0.1667, 0.3333, 0.1765], ["C", 0.3333, 0.6667, 0.1765], ["C", 0.3333, 0.1667, 0.1765], ["C", 0.5, 0.5, 0.1765], ["C", 0.6667, 0.8333, 0.1765], ["C", 0.5, 1.0, 0.1765], ["C", 0.6667, 0.3333, 0.1765], ["C", 0.8333, 0.6667, 0.1765], ["C", 0.8333, 0.1667, 0.1765], ["Si", 1.0, 0.5, 0.2173], ["Si", 0.1667, 0.8333, 0.2173], ["Si", 0.0, 0.0, 0.2173], ["Si", 0.1667, 0.3333, 0.2173], ["Si", 0.3333, 0.6667, 0.2173], ["Si", 0.3333, 0.1667, 0.2173], ["Si", 0.5, 0.5, 0.2173], ["Si", 0.6667, 0.8333, 0.2173], ["Si", 0.5, 1.0, 0.2173], ["Si", 0.6667, 0.3333, 0.2173], ["Si", 0.8333, 0.6667, 0.2173], ["Si", 0.8333, 0.1667, 0.2173], ["C", 0.1667, 0.6667, 0.2309], ["C", 0.3333, 0.0, 0.2309], ["C", 0.1667, 0.1667, 0.2309], ["C", 0.3333, 0.5, 0.2309], ["C", 0.5, 0.8333, 0.2309], ["C", 0.5, 0.3333, 0.2309], ["C", 0.6667, 0.6667, 0.2309], ["C", 0.8333, 0.0, 0.2309], ["C", 0.6667, 0.1667, 0.2309], ["C", 0.8333, 0.5, 0.2309], ["C", 0.0, 0.8333, 0.2309], ["C", 0.0, 0.3333, 0.2309], ["H", 0.1667, 0.6667, 0.254], ["H", 0.3333, 0.0, 0.254], ["H", 0.1667, 0.1667, 0.254], ["H", 0.3333, 0.5, 0.254], ["H", 0.5, 0.8333, 0.254], ["H", 0.5, 0.3333, 0.254], ["H", 0.6667, 0.6667, 0.254], ["H", 0.8333, 0.0, 0.254], ["H", 0.6667, 0.1667, 0.254], ["H", 0.8333, 0.5, 0.254], ["H", 0.0, 0.8333, 0.254], ["H", 0.0, 0.3333, 0.254], ["Ho", 0.3642, 0.2181, 0.7739], ["Ho", 0.0599, 0.2372, 0.7888], ["O", 0.1145, 0.6474, 0.889], ["O", 0.3111, 0.9149, 0.9166], ["O", 0.7844, 0.6061, 0.7239], ["O", 0.6559, 0.824, 0.6273], ["Ho", 0.6911, 0.341, 0.8323], ["O", 0.2166, 0.0107, 0.6757], ["O", 0.0299, 0.3535, 0.9025], ["O", 0.8346, 0.1634, 0.964], ["Ge", 0.4617, 0.9697, 0.8019], ["O", 0.8416, 0.6513, 0.6271], ["O", 0.5081, 0.4931, 0.6267], ["Ho", 0.3377, 0.437, 0.7265], ["O", 0.329, 0.0171, 0.7933], ["O", 0.3625, 0.1739, 0.9641], ["O", 0.0102, 0.496, 0.6246], ["O", 0.0287, 0.663, 0.6763], ["O", 0.659, 0.3828, 0.6871], ["Ho", 0.4769, 0.8256, 0.7256], ["Ho", 0.8672, 0.4496, 0.6579], ["O", 0.2792, 0.6024, 0.7247], ["Ho", 0.3115, 0.6278, 0.808], ["Ho", 0.0846, 0.6049, 0.7176], ["Ge", 0.2388, 0.9811, 0.7128], ["O", 0.8397, 0.5051, 0.9152], ["O", 0.5167, 0.4066, 0.7419], ["Ho", 0.971, 0.0546, 0.7294], ["O", 0.9259, 0.3744, 0.7005], ["O", 0.1697, 0.8499, 0.9668], ["O", 0.9674, 0.5751, 0.756], ["O", 0.3962, 0.4512, 0.9103], ["O", 0.9997, 0.9984, 0.6267], ["Ho", 0.475, 0.6685, 0.9365], ["O", 0.3379, 0.6756, 0.6285], ["O", 0.6919, 0.6711, 0.907], ["O", 0.6518, 0.4781, 0.8613], ["O", 0.6678, 0.8291, 0.9628], ["Ge", 0.4145, 0.0816, 0.9363], ["O", 0.4951, 0.6108, 0.8267], ["O", 0.222, 0.5302, 0.8523], ["O", 0.9021, 0.197, 0.7509], ["O", 0.6817, 0.3507, 0.9654], ["O", 0.5039, 0.8365, 0.6766], ["Ho", 0.4898, 0.641, 0.6578], ["Ge", 0.9563, 0.5239, 0.7944], ["O", 0.0936, 0.4633, 0.7937], ["Ho", 0.0746, 0.6792, 0.937], ["O", 0.7068, 0.3003, 0.7431], ["Ge", 0.1502, 0.9859, 0.8975], ["Ho", 0.8187, 0.3045, 0.9334], ["O", 0.9892, 0.4856, 0.9646], ["O", 0.5765, 0.2105, 0.9179], ["O", 0.01, 0.0162, 0.9643], ["Ho", 0.8705, 0.6369, 0.8767], ["Ho", 0.1776, 0.2661, 0.9234], ["O", 0.8498, 0.6847, 0.9632], ["Ho", 0.8597, 0.8659, 0.9336], ["Ge", 0.6589, 0.4105, 0.7242], ["O", 0.9056, 0.4405, 0.8554], ["Ho", 0.3319, 0.8194, 0.8766], ["O", 0.3468, 0.3757, 0.6788], ["Ge", 0.715, 0.7168, 0.7108], ["Ge", 0.7941, 0.8654, 0.8165], ["O", 0.4598, 0.8528, 0.7742], ["Ho", 0.917, 0.7521, 0.7649], ["Ho", 0.1492, 0.1895, 0.6561], ["O", 0.2878, 0.8454, 0.7089], ["O", 0.4736, 0.748, 0.8929], ["O", 0.1579, 0.8349, 0.6256], ["O", 0.0485, 0.7255, 0.8015], ["O", 0.6712, 0.3385, 0.6269], ["O", 0.2032, 0.9479, 0.8641], ["O", 0.2066, 0.187, 0.8087], ["O", 0.8948, 0.8169, 0.8413], ["O", 0.3189, 0.1703, 0.626], ["Ho", 0.3187, 0.8469, 0.6566], ["O", 0.4892, 0.0018, 0.6281], ["O", 0.5512, 0.38, 0.8017], ["Ho", 0.7399, 0.9986, 0.6623], ["O", 0.1763, 0.3429, 0.9646], ["O", 0.3803, 0.8392, 0.8297], ["O", 0.9578, 0.9601, 0.7879], ["O", 0.0257, 0.053, 0.9009], ["Ho", 0.4901, 0.3121, 0.6545], ["Ho", 0.9808, 0.8222, 0.6568], ["O", 0.9614, 0.0779, 0.684], ["O", 0.3136, 0.6681, 0.9637], ["O", 0.8266, 0.1636, 0.6285], ["O", 0.0118, 0.8123, 0.91], ["O", 0.3923, 0.5069, 0.7761], ["O", 0.0625, 0.8978, 0.7282], ["O", 0.1635, 0.3382, 0.6255], ["O", 0.6947, 0.071, 0.7067], ["O", 0.4946, 0.0113, 0.963], ["O", 0.2962, 0.1411, 0.9129], ["Ge", 0.5441, 0.5396, 0.7976], ["O", 0.5128, 0.5127, 0.9645], ["Ho", 0.5122, 0.5799, 0.8731], ["Ho", 0.1263, 0.9508, 0.821], ["Ho", 0.6119, 0.4432, 0.9294], ["O", 0.1759, 0.2339, 0.7495], ["O", 0.3705, 0.128, 0.73], ["O", 0.7722, 0.8492, 0.7369], ["O", 0.7584, 0.7728, 0.6751], ["Ge", 0.8074, 0.2344, 0.7246], ["Ge", 0.0662, 0.4748, 0.8739], ["O", 0.6129, 0.1247, 0.8145], ["O", 0.5287, 0.6413, 0.7091], ["O", 0.719, 0.6816, 0.7901]]}, "structure_after_r2scan": {"lattice_angstrom": [[9.228, 5.328, 0.0], [-9.228, 5.328, 0.0], [0.0, 0.0, 46.342]], "sites_fractional": [["Si", 0.003, 0.5004, 0.5909], ["Si", 0.163, 0.8315, 0.5911], ["Si", 0.9979, 0.9977, 0.5917], ["Si", 0.1649, 0.3345, 0.5919], ["Si", 0.333, 0.6684, 0.5928], ["Si", 0.3289, 0.1645, 0.591], ["Si", 0.5011, 0.4999, 0.5908], ["Si", 0.6648, 0.8322, 0.5923], ["Si", 0.4993, 0.0022, 0.5929], ["Si", 0.6698, 0.3342, 0.591], ["Si", 0.8323, 0.6623, 0.5915], ["Si", 0.8328, 0.1681, 0.5941], ["C", 0.1679, 0.6671, 0.5776], ["C", 0.331, 0.9987, 0.578], ["C", 0.1633, 0.1651, 0.5776], ["C", 0.3332, 0.5012, 0.5785], ["C", 0.4987, 0.8339, 0.5785], ["C", 0.499, 0.3313, 0.578], ["C", 0.6663, 0.6662, 0.5778], ["C", 0.831, 0.9996, 0.579], ["C", 0.666, 0.1655, 0.5785], ["C", 0.8337, 0.4981, 0.5769], ["C", 0.9968, 0.8311, 0.5775], ["C", 0.9972, 0.3302, 0.5777], ["Si", 0.1676, 0.6671, 0.5372], ["Si", 0.3334, 1.0, 0.5374], ["Si", 0.1661, 0.1666, 0.5372], ["Si", 0.3335, 0.5009, 0.5376], ["Si", 0.5, 0.8338, 0.5377], ["Si", 0.5002, 0.3332, 0.5372], ["Si", 0.6671, 0.6673, 0.5373], ["Si", 0.8332, 0.0007, 0.5379], ["Si", 0.6673, 0.1666, 0.5377], ["Si", 0.8339, 0.5, 0.5369], ["Si", 0.9997, 0.8333, 0.5372], ["Si", 0.9993, 0.3325, 0.5374], ["C", 0.1667, 0.5, 0.5236], ["C", 0.3333, 0.8333, 0.5236], ["C", 0.1667, 1.0, 0.5236], ["C", 0.3333, 0.3333, 0.5236], ["C", 0.5, 0.6667, 0.5236], ["C", 0.5, 0.1667, 0.5236], ["C", 0.6667, 0.5, 0.5236], ["C", 0.8333, 0.8333, 0.5236], ["C", 0.6667, 1.0, 0.5236], ["C", 0.8333, 0.3333, 0.5236], ["C", 0.0, 0.6667, 0.5236], ["C", 0.0, 0.1667, 0.5236], ["Si", 0.1667, 0.5, 0.4827], ["Si", 0.3333, 0.8333, 0.4827], ["Si", 0.1667, 1.0, 0.4827], ["Si", 0.3333, 0.3333, 0.4827], ["Si", 0.5, 0.6667, 0.4827], ["Si", 0.5, 0.1667, 0.4827], ["Si", 0.6667, 0.5, 0.4827], ["Si", 0.8333, 0.8333, 0.4827], ["Si", 0.6667, 1.0, 0.4827], ["Si", 0.8333, 0.3333, 0.4827], ["Si", 0.0, 0.6667, 0.4827], ["Si", 0.0, 0.1667, 0.4827], ["C", 0.1667, 0.6667, 0.4691], ["C", 0.3333, 0.0, 0.4691], ["C", 0.1667, 0.1667, 0.4691], ["C", 0.3333, 0.5, 0.4691], ["C", 0.5, 0.8333, 0.4691], ["C", 0.5, 0.3333, 0.4691], ["C", 0.6667, 0.6667, 0.4691], ["C", 0.8333, 0.0, 0.4691], ["C", 0.6667, 0.1667, 0.4691], ["C", 0.8333, 0.5, 0.4691], ["C", 0.0, 0.8333, 0.4691], ["C", 0.0, 0.3333, 0.4691], ["Si", 0.1667, 0.6667, 0.4283], ["Si", 0.3333, 0.0, 0.4283], ["Si", 0.1667, 0.1667, 0.4283], ["Si", 0.3333, 0.5, 0.4283], ["Si", 0.5, 0.8333, 0.4283], ["Si", 0.5, 0.3333, 0.4283], ["Si", 0.6667, 0.6667, 0.4283], ["Si", 0.8333, 0.0, 0.4283], ["Si", 0.6667, 0.1667, 0.4283], ["Si", 0.8333, 0.5, 0.4283], ["Si", 0.0, 0.8333, 0.4283], ["Si", 0.0, 0.3333, 0.4283], ["C", 1.0, 0.5, 0.4149], ["C", 0.1667, 0.8333, 0.4149], ["C", 0.0, 0.0, 0.4149], ["C", 0.1667, 0.3333, 0.4149], ["C", 0.3333, 0.6667, 0.4149], ["C", 0.3333, 0.1667, 0.4149], ["C", 0.5, 0.5, 0.4149], ["C", 0.6667, 0.8333, 0.4149], ["C", 0.5, 1.0, 0.4149], ["C", 0.6667, 0.3333, 0.4149], ["C", 0.8333, 0.6667, 0.4149], ["C", 0.8333, 0.1667, 0.4149], ["Si", 1.0, 0.5, 0.374], ["Si", 0.1667, 0.8333, 0.374], ["Si", 0.0, 0.0, 0.374], ["Si", 0.1667, 0.3333, 0.374], ["Si", 0.3333, 0.6667, 0.374], ["Si", 0.3333, 0.1667, 0.374], ["Si", 0.5, 0.5, 0.374], ["Si", 0.6667, 0.8333, 0.374], ["Si", 0.5, 1.0, 0.374], ["Si", 0.6667, 0.3333, 0.374], ["Si", 0.8333, 0.6667, 0.374], ["Si", 0.8333, 0.1667, 0.374], ["C", 0.1667, 0.6667, 0.3604], ["C", 0.3333, 0.0, 0.3604], ["C", 0.1667, 0.1667, 0.3604], ["C", 0.3333, 0.5, 0.3604], ["C", 0.5, 0.8333, 0.3604], ["C", 0.5, 0.3333, 0.3604], ["C", 0.6667, 0.6667, 0.3604], ["C", 0.8333, 0.0, 0.3604], ["C", 0.6667, 0.1667, 0.3604], ["C", 0.8333, 0.5, 0.3604], ["C", 0.0, 0.8333, 0.3604], ["C", 0.0, 0.3333, 0.3604], ["H", 0.1667, 0.6667, 0.3373], ["H", 0.3333, 0.0, 0.3373], ["H", 0.1667, 0.1667, 0.3373], ["H", 0.3333, 0.5, 0.3373], ["H", 0.5, 0.8333, 0.3373], ["H", 0.5, 0.3333, 0.3373], ["H", 0.6667, 0.6667, 0.3373], ["H", 0.8333, 0.0, 0.3373], ["H", 0.6667, 0.1667, 0.3373], ["H", 0.8333, 0.5, 0.3373], ["H", 0.0, 0.8333, 0.3373], ["H", 0.0, 0.3333, 0.3373], ["Si", 0.998, 0.4953, 0.9993], ["Si", 0.1689, 0.8391, 0.0002], ["Si", 0.005, 0.0048, 0.9977], ["Si", 0.1708, 0.3367, 0.9987], ["Si", 0.3286, 0.6678, 0.9985], ["Si", 0.3408, 0.1685, 0.9984], ["Si", 0.5035, 0.5014, 0.9998], ["Si", 0.6662, 0.8319, 0.9978], ["Si", 0.5001, 0.0027, 0.9983], ["Si", 0.671, 0.3359, 0.0002], ["Si", 0.8391, 0.6706, 0.9986], ["Si", 0.8355, 0.165, 0.9987], ["C", 0.1622, 0.6649, 0.0135], ["C", 0.3346, 0.0013, 0.0142], ["C", 0.1705, 0.1671, 0.0126], ["C", 0.3345, 0.502, 0.0133], ["C", 0.4986, 0.833, 0.0122], ["C", 0.5013, 0.3335, 0.0138], ["C", 0.6685, 0.6671, 0.0133], ["C", 0.8321, 0.996, 0.0128], ["C", 0.6667, 0.1651, 0.0135], ["C", 0.8345, 0.5015, 0.0139], ["C", 0.9996, 0.8359, 0.014], ["C", 0.0001, 0.33, 0.0136], ["Si", 0.1662, 0.6667, 0.0539], ["Si", 0.3344, 0.0012, 0.0542], ["Si", 0.168, 0.1671, 0.0535], ["Si", 0.334, 0.501, 0.0538], ["Si", 0.5005, 0.8339, 0.0533], ["Si", 0.5004, 0.3337, 0.0541], ["Si", 0.668, 0.6676, 0.0538], ["Si", 0.8336, 0.9995, 0.0536], ["Si", 0.6672, 0.1666, 0.0539], ["Si", 0.8344, 0.5013, 0.0541], ["Si", 0.0003, 0.8345, 0.0541], ["Si", 0.0005, 0.3333, 0.0539], ["C", 0.1667, 0.5, 0.0678], ["C", 0.3333, 0.8333, 0.0678], ["C", 0.1667, 1.0, 0.0678], ["C", 0.3333, 0.3333, 0.0678], ["C", 0.5, 0.6667, 0.0678], ["C", 0.5, 0.1667, 0.0678], ["C", 0.6667, 0.5, 0.0678], ["C", 0.8333, 0.8333, 0.0678], ["C", 0.6667, 1.0, 0.0678], ["C", 0.8333, 0.3333, 0.0678], ["C", 0.0, 0.6667, 0.0678], ["C", 0.0, 0.1667, 0.0678], ["Si", 0.1667, 0.5, 0.1087], ["Si", 0.3333, 0.8333, 0.1087], ["Si", 0.1667, 1.0, 0.1087], ["Si", 0.3333, 0.3333, 0.1087], ["Si", 0.5, 0.6667, 0.1087], ["Si", 0.5, 0.1667, 0.1087], ["Si", 0.6667, 0.5, 0.1087], ["Si", 0.8333, 0.8333, 0.1087], ["Si", 0.6667, 1.0, 0.1087], ["Si", 0.8333, 0.3333, 0.1087], ["Si", 0.0, 0.6667, 0.1087], ["Si", 0.0, 0.1667, 0.1087], ["C", 0.1667, 0.6667, 0.1223], ["C", 0.3333, 0.0, 0.1223], ["C", 0.1667, 0.1667, 0.1223], ["C", 0.3333, 0.5, 0.1223], ["C", 0.5, 0.8333, 0.1223], ["C", 0.5, 0.3333, 0.1223], ["C", 0.6667, 0.6667, 0.1223], ["C", 0.8333, 0.0, 0.1223], ["C", 0.6667, 0.1667, 0.1223], ["C", 0.8333, 0.5, 0.1223], ["C", 0.0, 0.8333, 0.1223], ["C", 0.0, 0.3333, 0.1223], ["Si", 0.1667, 0.6667, 0.163], ["Si", 0.3333, 0.0, 0.163], ["Si", 0.1667, 0.1667, 0.163], ["Si", 0.3333, 0.5, 0.163], ["Si", 0.5, 0.8333, 0.163], ["Si", 0.5, 0.3333, 0.163], ["Si", 0.6667, 0.6667, 0.163], ["Si", 0.8333, 0.0, 0.163], ["Si", 0.6667, 0.1667, 0.163], ["Si", 0.8333, 0.5, 0.163], ["Si", 0.0, 0.8333, 0.163], ["Si", 0.0, 0.3333, 0.163], ["C", 1.0, 0.5, 0.1765], ["C", 0.1667, 0.8333, 0.1765], ["C", 0.0, 0.0, 0.1765], ["C", 0.1667, 0.3333, 0.1765], ["C", 0.3333, 0.6667, 0.1765], ["C", 0.3333, 0.1667, 0.1765], ["C", 0.5, 0.5, 0.1765], ["C", 0.6667, 0.8333, 0.1765], ["C", 0.5, 1.0, 0.1765], ["C", 0.6667, 0.3333, 0.1765], ["C", 0.8333, 0.6667, 0.1765], ["C", 0.8333, 0.1667, 0.1765], ["Si", 1.0, 0.5, 0.2173], ["Si", 0.1667, 0.8333, 0.2173], ["Si", 0.0, 0.0, 0.2173], ["Si", 0.1667, 0.3333, 0.2173], ["Si", 0.3333, 0.6667, 0.2173], ["Si", 0.3333, 0.1667, 0.2173], ["Si", 0.5, 0.5, 0.2173], ["Si", 0.6667, 0.8333, 0.2173], ["Si", 0.5, 1.0, 0.2173], ["Si", 0.6667, 0.3333, 0.2173], ["Si", 0.8333, 0.6667, 0.2173], ["Si", 0.8333, 0.1667, 0.2173], ["C", 0.1667, 0.6667, 0.2309], ["C", 0.3333, 0.0, 0.2309], ["C", 0.1667, 0.1667, 0.2309], ["C", 0.3333, 0.5, 0.2309], ["C", 0.5, 0.8333, 0.2309], ["C", 0.5, 0.3333, 0.2309], ["C", 0.6667, 0.6667, 0.2309], ["C", 0.8333, 0.0, 0.2309], ["C", 0.6667, 0.1667, 0.2309], ["C", 0.8333, 0.5, 0.2309], ["C", 0.0, 0.8333, 0.2309], ["C", 0.0, 0.3333, 0.2309], ["H", 0.1667, 0.6667, 0.254], ["H", 0.3333, 0.0, 0.254], ["H", 0.1667, 0.1667, 0.254], ["H", 0.3333, 0.5, 0.254], ["H", 0.5, 0.8333, 0.254], ["H", 0.5, 0.3333, 0.254], ["H", 0.6667, 0.6667, 0.254], ["H", 0.8333, 0.0, 0.254], ["H", 0.6667, 0.1667, 0.254], ["H", 0.8333, 0.5, 0.254], ["H", 0.0, 0.8333, 0.254], ["H", 0.0, 0.3333, 0.254], ["Ho", 0.3467, 0.1816, 0.7706], ["Ho", 0.1031, 0.2789, 0.7824], ["O", 0.0994, 0.6213, 0.8903], ["O", 0.3127, 0.8858, 0.9175], ["O", 0.7642, 0.5831, 0.7238], ["O", 0.6559, 0.8248, 0.6276], ["Ho", 0.686, 0.3224, 0.8307], ["O", 0.2112, 0.9977, 0.6765], ["O", 0.0185, 0.3299, 0.903], ["O", 0.8316, 0.1574, 0.9643], ["Ge", 0.4482, 0.9503, 0.8026], ["O", 0.8327, 0.6505, 0.6261], ["O", 0.5078, 0.4987, 0.6263], ["Ho", 0.3352, 0.4219, 0.7221], ["O", 0.3109, 0.9915, 0.7951], ["O", 0.3616, 0.1708, 0.9633], ["O", 0.0102, 0.4988, 0.6251], ["O", 0.992, 0.6348, 0.6778], ["O", 0.6449, 0.3528, 0.6867], ["Ho", 0.4537, 0.8038, 0.7253], ["Ho", 0.8597, 0.4215, 0.6573], ["O", 0.2678, 0.5802, 0.7253], ["Ho", 0.3137, 0.6227, 0.8099], ["Ho", 0.073, 0.5825, 0.7158], ["Ge", 0.2339, 0.9623, 0.7127], ["O", 0.8199, 0.4844, 0.9171], ["O", 0.4987, 0.3784, 0.7413], ["Ho", 0.9598, 0.047, 0.7272], ["O", 0.9211, 0.3544, 0.7001], ["O", 0.169, 0.8486, 0.9661], ["O", 0.9618, 0.563, 0.7545], ["O", 0.3785, 0.4165, 0.9112], ["O", 0.9974, 0.9916, 0.627], ["Ho", 0.4622, 0.6435, 0.9365], ["O", 0.3405, 0.6789, 0.6287], ["O", 0.6687, 0.6403, 0.9086], ["O", 0.6371, 0.4487, 0.8606], ["O", 0.6575, 0.8148, 0.9624], ["Ge", 0.3974, 0.0563, 0.9363], ["O", 0.5062, 0.6019, 0.8264], ["O", 0.2129, 0.5114, 0.8524], ["O", 0.9171, 0.2034, 0.7523], ["O", 0.6779, 0.3399, 0.9658], ["O", 0.5051, 0.8389, 0.6777], ["Ho", 0.4933, 0.648, 0.6565], ["Ge", 0.9488, 0.5152, 0.7933], ["O", 0.1001, 0.4793, 0.7936], ["Ho", 0.073, 0.6714, 0.9374], ["O", 0.7013, 0.2848, 0.7431], ["Ge", 0.1179, 0.9614, 0.8953], ["Ho", 0.8052, 0.2891, 0.9336], ["O", 0.9849, 0.4799, 0.9645], ["O", 0.5593, 0.191, 0.9184], ["O", 0.0026, 0.0084, 0.963], ["Ho", 0.8524, 0.5996, 0.8785], ["Ho", 0.1589, 0.237, 0.9251], ["O", 0.852, 0.6811, 0.9637], ["Ho", 0.844, 0.8408, 0.9341], ["Ge", 0.6446, 0.3872, 0.7233], ["O", 0.8931, 0.4178, 0.8563], ["Ho", 0.3169, 0.7908, 0.8778], ["O", 0.3483, 0.3694, 0.6776], ["Ge", 0.7078, 0.7045, 0.7108], ["Ge", 0.7648, 0.7807, 0.8158], ["O", 0.4445, 0.8271, 0.7759], ["Ho", 0.909, 0.7355, 0.7614], ["Ho", 0.1504, 0.1772, 0.6551], ["O", 0.2651, 0.8143, 0.7071], ["O", 0.452, 0.7108, 0.8928], ["O", 0.1549, 0.8279, 0.6261], ["O", 0.0252, 0.7126, 0.8009], ["O", 0.6746, 0.3391, 0.6263], ["O", 0.1771, 0.9223, 0.8631], ["O", 0.1764, 0.1504, 0.8027], ["O", 0.8554, 0.7679, 0.8457], ["O", 0.3206, 0.1657, 0.6263], ["Ho", 0.326, 0.8534, 0.6552], ["O", 0.4923, 0.0041, 0.628], ["O", 0.5207, 0.336, 0.8021], ["Ho", 0.745, 0.9944, 0.6622], ["O", 0.1755, 0.3391, 0.9644], ["O", 0.3754, 0.8257, 0.8319], ["O", 0.9102, 0.9022, 0.7935], ["O", 0.9985, 0.0296, 0.9003], ["Ho", 0.4956, 0.3216, 0.6516], ["Ho", 0.9729, 0.8047, 0.6557], ["O", 0.9617, 0.0675, 0.6826], ["O", 0.3119, 0.6624, 0.9638], ["O", 0.8255, 0.1663, 0.6296], ["O", 0.9941, 0.7877, 0.9098], ["O", 0.355, 0.4613, 0.7797], ["O", 0.0682, 0.9033, 0.7315], ["O", 0.1623, 0.3315, 0.6263], ["O", 0.7158, 0.051, 0.7104], ["O", 0.4895, 0.0045, 0.9637], ["O", 0.2644, 0.0983, 0.9145], ["Ge", 0.5151, 0.4937, 0.7981], ["O", 0.5093, 0.5023, 0.965], ["Ho", 0.4984, 0.5476, 0.8747], ["Ho", 0.1094, 0.9316, 0.8198], ["Ho", 0.5877, 0.412, 0.9309], ["O", 0.1788, 0.2177, 0.7437], ["O", 0.3814, 0.0838, 0.7318], ["O", 0.783, 0.8324, 0.7379], ["O", 0.7512, 0.7633, 0.6754], ["Ge", 0.8084, 0.2233, 0.7259], ["Ge", 0.0559, 0.4512, 0.8742], ["O", 0.6009, 0.1057, 0.8143], ["O", 0.5228, 0.6378, 0.7105], ["O", 0.6975, 0.6297, 0.7891]]}, "definitions": "The barrier for holes is the channel's valence edge less the insulator's, and that for electrons is the insulator's conduction edge less the channel's. By our own rule, the glass's valence edge passes over one filled level for every 20 anions, which in oxides usually puts it 0.2 to 0.7 eV under the highest, and with nitrogen can put it further. Its conduction edge passes over up to as many empty levels that are spread over fewer than ten atoms.", "notes_on_the_results": {"why_null": "Most of this design's stacks have no gap, so charge can cross their interfaces and pin the line-up. The mean barriers are left null, as are those of each stack with no gap."}, "run_times": ["r²SCAN and HSE06 on the channel's crystal in our DFT code (8 atoms): 8 s on 16 vCPUs (Intel Xeon).", "melt, quench and vibrations of the glass with PET-MAD, 6 runs (106 atoms): 1,699 to 2,194 s each on 4 vCPUs (AMD EPYC).", "r²SCAN relaxation of the glass in our DFT code, 6 runs (106 atoms): 118 to 407 s each on 16 vCPUs (AMD EPYC, Intel Xeon).", "levels of the glass in our DFT code, once with HSE06 and twice with dielectric-dependent PBE0, 6 runs (106 atoms): 286 to 583 s each on 16 vCPUs (AMD EPYC, Intel Xeon).", "melt and quench of the insulator on the channel with PET-MAD, 10 runs (278 atoms): 779 to 1,866 s each on 16 vCPUs (AMD EPYC, Intel Xeon).", "r²SCAN relaxation of the stack in our DFT code, 10 runs (374 atoms): 224 to 546 s each on 16 vCPUs (AMD EPYC, Intel Xeon)."]}